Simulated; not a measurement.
{"formula": "Cs2AgSbCl6", "space_group": "Fm-3m", "property": "the gap and the moments in a hybrid functional", "method": {"name": "a hybrid functional, starting from the crystal as relaxed in r²SCAN+rVV10", "program": "dft", "settings": {"hybrid": "r2SCAN0"}, "run_in": "r²SCAN0", "as_run": ["The DFT code calculated the crystal as relaxed in r²SCAN+rVV10, with no atom moved, in r²SCAN0, which has 25% exact exchange at every range, with the rest of exchange and correlation from r²SCAN."], "in_general": "Bands and any moments are made self-consistent in the hybrid from the ground state's magnetic order, with atoms held and without spin–orbit coupling. The less a crystal screens, the more exact exchange it needs. In our tests against 125 nonmagnetic solids' measured gaps, HSE06 was mostly nearer where PBE0 gave under 5 eV, which averaged 0.5 too wide. PBE0 was nearer above. Beyond 6.5 eV both fell short. The DFT code gives the levels and the moments, and our own scripts find the band edges among them."}, "notes": ["The DFT code calculated the crystal as relaxed in r²SCAN+rVV10, with no atom moved, in r²SCAN0, which has 25% exact exchange at every range, with the rest of exchange and correlation from r²SCAN."], "structure": {"cell": {"a": 10.616}, "sites": [["Cs", "8c", 0.25, 0.25, 0.25], ["Ag", "4a", 0, 0, 0], ["Sb", "4b", 0.5, 0.5, 0.5], ["Cl", "24e", 0.2512, 0, 0]], "relaxed_in": "r²SCAN+rVV10", "starting_structure": "a measured one from the Crystallography Open Database"}, "values": {"band_gap_by_r²SCAN0_in_eV": 3.01}, "notes_on_the_results": {"notes": ["Band gap (r²SCAN0): 3.01 eV, indirect, from X to L. The least direct gap is 4.16 eV, at a point near k = (0.78, 0.44, 0.22). r²SCAN+rVV10's own gap is 1.56 eV, and its least direct gap is 2.65 eV. Here k is in the reciprocal axes of the conventional cell."]}, "run_times": {"this_calculation": ["r²SCAN0 single point with band energies (10 atoms, 3×3×3 k-mesh, bands at 4 k-points): 24 s on 16 vCPUs (AMD EPYC)."]}}